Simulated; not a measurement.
{"formula": "AlO(OH)", "space_group": "Pnma", "property": "the elastic constants, and the bulk, shear and Young's moduli", "method": {"name": "small strains, starting from the crystal as relaxed in vdW-DF-cx", "program": "VASP 6.6.1", "run_in": "vdW-DF-cx", "as_run": ["VASP strained the relaxed crystal, in vdW-DF-cx."], "in_general": "The cell is strained slightly along each independent direction, its atoms are relaxed, and the elastic constants are read from the stresses, in the ground state's own method and magnetic order. The moduli are Hill's means for a dense polycrystal at 0 K. They say how a perfect crystal gives at first, and nothing of when it yields or breaks. Our DFT code, VASP or ABINIT gives the forces and stresses, and our own scripts fit the constants to them. Outside our DFT code they also relax the atoms, and they correct VASP's stress for its cutoff."}, "notes": ["VASP strained the relaxed crystal, in vdW-DF-cx."], "values": {"bulk_modulus_in_GPa": 157, "shear_modulus_in_GPa": 119, "Young's_modulus_in_GPa": 284}, "structure": {"cell": {"a": 9.448, "b": 2.854, "c": 4.388}, "sites": [["Al", "4c", 0.1427, 0.25, 0.049], ["O", "4c", 0.3032, 0.25, 0.7976], ["O", "4c", 0.4451, 0.25, 0.3025], ["H", "4c", 0.4074, 0.25, 0.0841]], "relaxed_in": "vdW-DF-cx", "starting_structure": "a measured one from the Crystallography Open Database"}, "notes_on_the_results": {"notes": ["Elastic constants in GPa (atoms relaxed under strains of about 1%, x along a and y in the plane of a and b): C₁₁ = 340, C₁₂ = 89.3, C₁₃ = 80.3, C₂₂ = 382, C₂₃ = 50.4, C₃₃ = 267, C₄₄ = 93.4, C₅₅ = 125, C₆₆ = 127.", "A polycrystal, by Hill's mean: bulk modulus 157 GPa, shear modulus 119 GPa, Young's modulus 284 GPa, Poisson's ratio 0.20."]}, "run_times": {"this_calculation": ["The learned potential PET-OMat, finite-difference Hessian to precondition DFT's relaxation, 7 runs (16 atoms): 10 to 12 s each on 4 vCPUs, summing to 72 s.", "VASP, vdW-DF-cx relaxation in a fixed cell for the elastic constants, 7 runs (16 atoms, 160 k-points): from 51 s (2 steps) to 3.0 min (3 steps) on 32 vCPUs, summing to 13 min.", "Together these used 6.9 vCPU-hours."]}}